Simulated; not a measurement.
{"reaction": "WCl3 → WCl2 + Cl", "what": "Loss of Cl from tungsten trichloride as a radical, in the gas", "about": "Each species is calculated as one uncharged molecule in vacuum, in its lowest form found, whatever its form in a real solid, liquid or vapour. Molecules are chosen to fill series, and some have never been made.", "series": ["Loss of Cl from MCl3 as a radical, in the gas", "Loss of X from WX3 as a radical, in the gas", "Loss of Cl from WClₙ as a radical, in the gas"], "method": {"program": "The DFT code, in Gaussian basis sets, with all electrons and scalar relativity (X2C).", "structures": "Shapes, conformers and spins were searched with the learned potential OrbMol-v2. The lowest few of each spin were then relaxed in PBE0-D3(BJ), which also gave the harmonic vibrations. That used x2c-TZVPPall on C and H, and the energies' basis on other atoms.", "energies": "Single points on those structures, each with a search for lower electronic states, in x2c-TZVPPall (quadruple zeta from K on) with added diffuse functions, and with no counterpoise correction. Open shells are unrestricted, and so is a singlet where that lowers it. Each species has the spin that is lowest in ωB97M-V, which is the main method. ωB97M(2) is a double hybrid. Its second-order term can fail badly for a partly filled d shell, above all in the first row.", "CCSD(T)": "On restricted Hartree–Fock orbitals, in x2c-TZVPPall, plus MP2's change on going to x2c-QZVPPall with added diffuse functions. Hf to Hg instead have cc-pwCVTZ-PP and cc-pwCVQZ-PP, with core potentials. The valence is correlated, with any shells just under it, and the rest is frozen. It isn't extrapolated to a complete basis.", "thermal_terms": "An ideal gas at 1 bar, of rigid rotors with PBE0-D3(BJ)'s unscaled harmonic vibrations. The entropy of modes under about 100 cm⁻¹ is damped by Grimme's formula. Only one conformer counts, so entropies and free energies of floppy molecules are rough. All the methods share these terms, and the spin–orbit shift.", "charges_and_bond_orders": "Intrinsic charges and spin populations come from the DFT code's own form of intrinsic atomic orbitals, and bond orders are Wiberg–Mayer indices in similar orbitals.", "spin_orbit_coupling": "Its shift is that of self-consistent two-component PBE0, in a triple-zeta basis with spin–orbit core potentials on heavy atoms. A light degenerate radical has its first-order lowering instead, and a free F, Cl or Br atom has its hydride's shift plus that lowering (an atom's from the DFT code's built-in PBE atom)."}, "check_against_measurements": "On 30 measured transition metals' bond enthalpies (nearly all to F, Cl or methyl, and none of them to Zr or Hf), ωB97M-V is off by a mean of 18 kJ/mol (4.8%), and passes the marks that were set beforehand. Its changes between like molecules are 23% off, and 47 of the 49 clear ones have the right sign. The other methods' mean errors are PBE0-D3(BJ) 3.7%, r²SCAN-D4 6.2%, ωB97M(2) 5.3%, CCSD(T) 3.8% on 25. CCSD(T)'s leaves out 1 case with a free Cu atom or opposed spins, withheld by a rule made after this check showed that such values can be far off.", "check_of_the_search": "Of 139 random reactions that were searched again, with 2.5 times the effort and other random starts, 0 of 263 species and 2 of 32 saddles came out over 4 kJ/mol lower. The largest fall in a barrier was 41 kJ/mol (13%). The reaction enthalpies moved by a mean of 0.1 kJ/mol (0.04%). That leaves out 1 whose repeat hadn't ended.", "doubts": ["Some of these results are doubtful; see the notes after them."], "products_less_reactants": {"enthalpy_at_298_K_kJ_per_mol": {"ωB97M-V": 429.6, "PBE0-D3(BJ)": 428.2, "r²SCAN-D4": 435.8, "ωB97M(2)": 429.0, "CCSD(T)": 420.5}, "agreement": "The 5 values agree on its sign. They span 15 kJ/mol, or 4% of ωB97M-V's.", "its_parts_kJ_per_mol": {"ωB97M-V electronic energy": 437.2, "spin–orbit shift": -5.4, "PBE0-D3(BJ) zero-point energy": -4.0, "heating to 298 K": 1.8}, "PBE0-D3(BJ)_entropy_at_298_K_J_per_mol_K": 135, "ωB97M-V_Gibbs_energy_at_1_bar_kJ_per_mol": {"298 K": 389, "500 K": 361, "700 K": 333}, "D3(BJ)_dispersion's_part_of_PBE0's_value_kJ_per_mol": 6.3}, "the_broken_bond_in_PBE0-D3(BJ)": {"ligand": "Cl", "distances_Å": {"W–Cl": 2.238}, "bond_order": 1.0, "relaxed_force_constant_N_per_m": 288, "ligand's_intrinsic_charge_e": -0.32, "ligand's_Bader_charge_e": -0.54, "electronic_energy_to_part_the_unrelaxed_fragments_kJ_per_mol": 444, "their_relaxation_afterwards_kJ_per_mol": {"the rest": -9, "the ligand": 0}}, "ceilings_on_the_rate": {"method": "A rough ceiling, as no path was searched: the equilibrium constant, times the rate at which the two products would rejoin if every collision of hard spheres 5 Å across did so, and at most kT/h. A barrier to rejoining, a change of spin or the need to line up makes the real rate lower, perhaps by powers of ten. It's the forward rate alone, in the high-pressure limit, so a small molecule at a reactor's pressure can be far slower, and a surface far faster. The rates aren't checked against measurements, and an error of 10 kJ/mol changes one 8-fold at 300 °C. The methods share their entropies, whose error can be tenfold too, and isn't in the spread.", "200 °C": {"log10_of_the_rate_per_s": {"ωB97M-V": -30.5, "PBE0-D3(BJ)": -30.3, "r²SCAN-D4": -31.1, "ωB97M(2)": -30.4, "CCSD(T)": -29.5}, "spread_across_methods_in_powers_of_ten": 1.7, "in_ωB97M-V": {"set_by": "the products' parting", "ΔH_kJ_per_mol": 429, "log10_of_the_prefactor_of_exp(−ΔH/RT)_per_s": 17.0}}, "300 °C": {"log10_of_the_rate_per_s": {"ωB97M-V": -22.2, "PBE0-D3(BJ)": -22.1, "r²SCAN-D4": -22.8, "ωB97M(2)": -22.1, "CCSD(T)": -21.4}, "spread_across_methods_in_powers_of_ten": 1.4, "in_ωB97M-V": {"set_by": "the products' parting", "ΔH_kJ_per_mol": 429, "log10_of_the_prefactor_of_exp(−ΔH/RT)_per_s": 16.9}}, "400 °C": {"log10_of_the_rate_per_s": {"ωB97M-V": -16.4, "PBE0-D3(BJ)": -16.3, "r²SCAN-D4": -16.9, "ωB97M(2)": -16.3, "CCSD(T)": -15.7}, "spread_across_methods_in_powers_of_ten": 1.2, "in_ωB97M-V": {"set_by": "the products' parting", "ΔH_kJ_per_mol": 429, "log10_of_the_prefactor_of_exp(−ΔH/RT)_per_s": 16.9}}}, "species": [{"species": "WCl3", "name": "tungsten trichloride", "formula": "Cl3W", "spin": "quartet", "⟨S²⟩_in_ωB97M-V": 3.76, "spins_tried": ["doublet", "quartet"], "electronic_energies_of_other_low_spins_over_this_one_kJ_per_mol": {"broken-symmetry doublet (a mixture of spins, with ⟨S²⟩ = 1.52 in ωB97M-V)": {"ωB97M-V": 47.3, "PBE0-D3(BJ)": 56.1, "r²SCAN-D4": 40.6, "ωB97M(2)": 50.1}}, "starts_relaxed": {"by the learned potential": 34, "by DFT, until clearly higher": 10}, "in_PBE0-D3(BJ)": {"bonds_to_the_centre": [{"ligand": "Cl", "count": 3, "distances_Å": {"W–Cl": 2.238}, "bond_order": 1.0, "relaxed_force_constant_N_per_m": 288, "ligand's_intrinsic_charge_e": -0.32}], "angles_degrees": {"Cl–W–Cl": [120]}, "centre's_charge_e": {"intrinsic": 0.95, "Bader": 1.61}, "centre's_intrinsic_spin_population": 2.9, "dipole_moment_D": 0.0, "highest_filled_level_eV": -6.62, "orbital_gap_eV": 3.74, "zero_point_energy_kJ_per_mol": 9.0, "entropy_at_298_K_J_per_mol_K": 349, "strongest_harmonic_infrared_bands_[cm⁻¹,km/mol]": [[420, 146]], "atoms_Å": "W 0.000 0.000 0.000; Cl -2.158 -0.592 0.030; Cl 1.238 -0.184 1.855; Cl 0.919 0.781 -1.885"}}, {"species": "WCl2", "name": "tungsten dichloride", "formula": "Cl2W", "spin": "quintet", "⟨S²⟩_in_ωB97M-V": 6.011, "spins_tried": ["singlet", "triplet", "quintet"], "electronic_energies_of_other_low_spins_over_this_one_kJ_per_mol": {"triplet": {"ωB97M-V": 7.3, "PBE0-D3(BJ)": 47.4, "r²SCAN-D4": 54.6, "ωB97M(2)": 9.5}, "broken-symmetry singlet (a mixture of spins, with ⟨S²⟩ = 1.00 in ωB97M-V)": {"ωB97M-V": 41.3, "PBE0-D3(BJ)": 70.6, "r²SCAN-D4": 48.7, "ωB97M(2)": 45.5}}, "starts_relaxed": {"by the learned potential": 30, "by DFT, until clearly higher": 9}, "in_PBE0-D3(BJ)": {"bonds_to_the_centre": [{"ligand": "Cl", "count": 2, "distances_Å": {"W–Cl": 2.256}, "bond_order": 0.96, "relaxed_force_constant_N_per_m": 265, "ligand's_intrinsic_charge_e": -0.38}], "angles_degrees": {"Cl–W–Cl": [142]}, "centre's_charge_e": {"intrinsic": 0.75, "Bader": 1.17}, "centre's_intrinsic_spin_population": 3.94, "dipole_moment_D": 1.43, "highest_filled_level_eV": -6.08, "orbital_gap_eV": 2.79, "zero_point_energy_kJ_per_mol": 5.1, "entropy_at_298_K_J_per_mol_K": 319, "strongest_harmonic_infrared_bands_[cm⁻¹,km/mol]": [[387, 7], [397, 102]], "atoms_Å": "W 0.000 0.000 0.000; Cl 2.238 0.226 0.173; Cl -1.769 0.714 -1.206"}}, {"species": "Cl", "name": "chlorine atom", "formula": "Cl", "smiles": "[Cl]", "spin": "doublet", "⟨S²⟩_in_ωB97M-V": 0.752}], "notes_on_the_results": {"doubts": ["In ωB97M-V the triplet of WCl2 is only 7 kJ/mol higher, which is too little to be sure of its spin."]}, "run_times": ["search over shapes, conformers and spins, with the learned potential OrbMol-v2, 2 runs (3 to 4 atoms): 12 to 17 s each on 4 vCPUs (AMD EPYC).", "PBE0-D3(BJ) relaxations and vibrations, in the DFT code, 3 runs (1 to 4 atoms): 5 to 2,845 s each on 4 vCPUs (AMD EPYC, Intel Xeon).", "single points in four functionals, with PBE0's charges and bond orders, in the DFT code, 6 runs (1 to 4 atoms): 7 to 333 s each on 4 vCPUs (AMD EPYC, Intel Xeon).", "PBE0 single points without and with spin–orbit coupling, in the DFT code, 3 runs (2 to 4 atoms): 3 to 33 s each on 4 vCPUs (AMD EPYC).", "CCSD(T) in a triple-zeta basis, and MP2 in a quadruple-zeta one, in the DFT code, 2 runs (3 to 4 atoms): 39 to 207 s each on 8 vCPUs (AMD EPYC).", "CCSD(T) in a triple-zeta basis, and MP2 in a quadruple-zeta one, in the DFT code (1 atoms): 4 s on 4 vCPUs (AMD EPYC).", "PBE0-D3(BJ) single points of the two unrelaxed fragments, in the DFT code (3 atoms): 15 s on 4 vCPUs (AMD EPYC)."]}